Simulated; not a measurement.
{"formula": "LaMnInTe3", "space_group": "Cmcm", "property": "magnetic ground state among collinear orders", "method": {"name": "r²SCAN+rVV10", "program": "dft", "known_error": "On insulators without a U in our tests, it told rightly whether a magnet has a net moment or is an antiferromagnet in 124 of 135, missed measured ordered moments by 0.4 μB on average, and gave an order to 9 of 22 that really have none. Its competing phases and elements may have used any of our builds. Put on one zero, their energies agreed within 0.13 meV per atom in nine of ten, but about one magnetic run in fifty ended in another state."}, "notes": ["The moments are spins alone, and a site's is that within a sphere whose radius is about 0.4 of its atom's shortest bond.", "The values with spin–orbit coupling rest on a further run, with no atom moved and the spins started along c. All the others leave it out.", "Without a U, the gap in r²SCAN+rVV10 of a compound with moments on an open d shell can be several times too narrow."], "caution": "Some of these results are doubtful; see the notes after them.", "values": {"magnetic_order": "antiferromagnetic", "kind_of_order_is_decided_in_this_method": true, "net_moment_μB_per_formula_unit": 0.0, "site_moments_μB": {"Mn": [4.27, -4.27]}, "with_spin_orbit": {"sizes_of_spin_moments_μB": {"Mn": 4.27}}, "without_it_on_the_same_k_points": {"sizes_of_spin_moments_μB": {"Mn": 4.27}}, "list_of_orders": [{"order": "the ground state's order (spins opposed in all of the Mn–Mn pairs at 4.54 Å, none at 6.16 Å and half at 7.77 Å)", "energy_meV_per_magnetic_atom": -45}, {"order": "spins opposed in all of the Mn–Mn pairs at 4.54 Å, half at 6.16 Å and half at 7.77 Å", "energy_meV_per_magnetic_atom": -41}, {"order": "spins opposed in all of the Mn–Mn pairs at 4.54 Å, all at 6.16 Å and half at 7.77 Å", "energy_meV_per_magnetic_atom": -36}, {"order": "spins opposed in none of the Mn–Mn pairs at 4.54 Å, all at 6.16 Å and all at 7.77 Å", "energy_meV_per_magnetic_atom": -25}, {"order": "parallel spins", "energy_meV_per_magnetic_atom": 0}]}, "structure": {"cell": {"a": 4.515, "b": 14.882, "c": 12.146}, "sites": [["La", "4a", 0, 0, 0], ["Mn", "4c", 0, 0.4655, 0.25], ["In", "4c", 0, 0.7576, 0.25], ["Te", "4c", 0, 0.0747, 0.25], ["Te", "8f", 0, 0.3577, 0.0709]], "relaxed_in": "r²SCAN+rVV10", "starting_structure": "a calculated one from the Open Quantum Materials Database"}, "ground_state": {"method": "r²SCAN+rVV10", "program": "dft", "energy_above_hull_meV_per_atom": 105}, "notes_on_the_results": {"notes": ["By their coarse meshes of k-points, the list's energies can be several meV off.", "Spins are opposed in all of the Mn–Mn pairs at 4.51 Å and in none at 6.16 Å. The spins form alternating (110) layers, 4.3 Å apart.", "This is the lowest state found from nine collinear starts. The list's distances and energies, per Mn, are from rougher runs with fewer k-points, on the structure relaxed from parallel spins. With the two compared states relaxed and with the full k-points, this state lies 47 meV per Mn below parallel spins. The list leaves out further states, from −25 up."]}}